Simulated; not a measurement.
{"formula": "CaCuAs", "space_group": "P6_3/mmc", "property": "Bader charges", "method": {"name": "r²SCAN, with Bader's analysis of the density", "program": "our DFT code", "known_error": "In our tests on over 100 crystals, our DFT code's and VASP's mean charges of an element differed by 0.01 e in the median, and by about 0.3 e at most, in perchlorates, where our DFT code's match a calculation with all the electrons."}, "notes": ["A Bader charge is not an oxidation state: in a salt it's usually smaller, and in an alloy it also counts how the atoms share the space.", "Our own script averages the atoms' charges, and gives any maximum of the density on a bond between two like atoms of a non-metal or metalloid to those atoms."], "caution": "The crystal's structure or ground state is in some doubt; see the notes after the results.", "structure": {"cell": {"a": 4.158, "c": 7.945}, "sites": [["Ca", "2a", 0, 0, 0], ["Cu", "2c", "1/3", "2/3", 0.25], ["As", "2d", "1/3", "2/3", 0.75]], "relaxed_in": "r²SCAN", "starting_structure": "a calculated one from the Materials Project"}, "values": {"mean_charges_e": {"Ca": 1.44, "Cu": -0.14, "As": -1.3}, "mean_basin_volumes_Å3": {"Ca": 13.6, "Cu": 17.2, "As": 28.6}}, "ground_state": {"method": "r²SCAN", "program": "our DFT code", "energy_above_hull_meV_per_atom": 0, "magnetic_order": "none"}, "notes_on_the_results": {"notes": ["The remaining notes are on the crystal's structure and ground state.", "In r²SCAN, a gap as narrow as this crystal's is often half the real one, or less."]}, "run_times": {"this_property": ["Our DFT code, r²SCAN single point with Bader charges (6 atoms, 405 k-points): 4 s on 4 vCPUs (AMD EPYC)."]}}